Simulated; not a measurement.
{"formula": "Cs2Zn3AcF12", "space_group": "R-3m", "property": "relaxed structure and formation energy", "method": {"name": "r²SCAN", "program": "dft", "known_error": "On oxides and halides in our tests, it missed measured formation enthalpies by 0.07 eV per atom and volumes by 1% on average."}, "notes": ["A learned potential took the relaxation's first steps, and DFT finished it. No distortion of lower symmetry was looked for, except any that an order of spins or orbitals brings, so the crystal may be unstable against one.", "The values with spin–orbit coupling rest on a further run, with no atom moved and the spins started along c. All the others leave it out.", "The hull is built from a list of measured and predicted phases of these elements, in the same method. Most of those were relaxed by a learned potential and then loosely by DFT, which in a few left the potential's cell as it was.", "The states at the Fermi level are averaged over about 0.1 eV.", "A label such as F1 counts that element's sites, in the structure's order.", "The formation energy is relative to bcc Cs, hcp Zn, fcc Ac and F₂ molecules.", "Our list of phases has no other structure of this formula, so none was compared.", "Actinium has no stable isotope, so this crystal is radioactive.", "Without a U, r²SCAN can turn an insulating oxide or halide with moments into a metal.", "r²SCAN can give a metal moments that are too large, or that the real one lacks, and can choose the wrong order."], "caution": "Some of these results are doubtful; see the notes after them.", "structure": {"cell": {"a": 7.636, "c": 17.356}, "sites": [["Cs", "6c", 0, 0, 0.3931], ["Zn", "9d", 0.5, 0, 0.5], ["Ac", "3a", 0, 0, 0], ["F", "18h", 0.1217, 0.8783, 0.1491], ["F", "18h", 0.1579, 0.8421, 0.7207]], "relaxed_in": "r²SCAN", "before_relaxation": {"source": "a calculated one from the Alexandria database", "space_group": "R-3m", "cell": {"a": 7.778, "c": 17.662}, "sites": [["Cs", "6c", 0, 0, 0.391], ["Zn", "9d", 0.5, 0, 0.5], ["Ac", "3a", 0, 0, 0], ["F", "18h", 0.1225, 0.8775, 0.1503], ["F", "18h", 0.1609, 0.8391, 0.72]]}}, "values": {"formation_energy_eV_per_atom": -2.994, "energy_above_hull_meV_per_atom": 41, "cohesive_energy_eV_per_atom": 4.1, "band_gap_eV": 0.0, "states_at_fermi_level_per_eV_per_atom": 0.41, "unenhanced_sommerfeld_coefficient_mJ_per_K2_per_mol_of_atoms": 0.96, "density_g_per_cm3": 5.21, "volume_Å3_per_atom": 16.23, "magnetic_order": "ferromagnetic", "kind_of_order_is_decided_in_this_method": false, "net_moment_μB_per_formula_unit": 1.0, "formation_energy_with_spin_orbit_eV_per_atom": -2.993, "band_gap_with_spin_orbit_eV": 0.0, "states_at_fermi_level_with_spin_orbit_per_eV_per_atom": 0.41, "dimensions_of_bonding": 3, "is_polar": false, "nearest_neighbours_Å": {"Zn–F": 1.96, "Ac–F": 2.5, "Cs–F": 2.87}, "neighbours": {"Cs": "9 F (3 at 2.87, 3 at 3.20 and 3 at 3.54 Å) [6 more F at 3.82 Å]", "Zn": "6 F (2 at 1.96 and 4 at 2.00 Å) [ZnF₆ octahedron, angles 84 to 96°]", "Ac": "12 F (6 at 2.50 and 6 at 3.05 Å)", "F1": "2 Zn at 2.00 Å (146° apart), 1 Ac at 3.05 Å and 2 Cs at 3.20 and 3.54 Å", "F2": "1 Zn at 1.96 Å, 1 Ac at 2.50 Å and 1 Cs at 2.87 Å"}, "shortest_distances_of_other_pairs_Å": {"Zn–Ac": 3.64, "Cs–Cs": 3.71, "Zn–Zn": 3.82}, "lowest_mixture_of_other_formulas": [{"formula": "CsZn2F6", "space_group": "Fd-3m", "share_of_atoms": 0.5, "formation_energy_eV_per_atom": -2.483, "structure_is_by_analogy": true}, {"formula": "CsZnF3", "space_group": "R-3m", "share_of_atoms": 0.278, "formation_energy_eV_per_atom": -2.793, "structure_is_from": "our own calculations"}, {"formula": "AcF3", "space_group": "P6_3cm", "share_of_atoms": 0.222, "formation_energy_eV_per_atom": -4.577, "structure_is_by_analogy": true}], "energy_above_that_mixture_meV_per_atom": 41}, "notes_on_the_results": {"notes": ["Through its 6 F, Zn shares faces with 2 Ac, and corners with 4 Zn (Zn–F–Zn 146°). Through its 12 F, Ac shares faces with 6 Zn. That count leaves out Cs.", "The magnetic order is undecided, since a rougher run with opposed spins, which are slight within the atomic spheres, ended near or below parallel spins and wasn't followed up.", "Its Fermi level lies about 0.3 eV below a gap of about 5.8 eV, with 1 hole between them for every 18 atoms."]}, "run_times": {"relaxation_and_ground_state": ["The learned potential PET-MAD, first guess at the structure, which DFT may not use (18 atoms): 17 s on 4 vCPUs (Intel Xeon).", "r²SCAN single point, 4 runs (18 atoms): from 20 s (98 k-points, light settings) to 52 s (98 k-points, spin-polarised, light settings) on 4 vCPUs (Intel Xeon), summing to 2.5 min.", "r²SCAN single point, 9 runs: from 13 s (18 atoms, 128 k-points, spin-polarised, light settings) to 2.7 min (36 atoms, 64 k-points, spin-polarised, light settings) on 16 vCPUs, summing to 7.6 min.", "r²SCAN relaxation, 3 runs (18 atoms): from 52 s (5×5×5 k-mesh, 7 steps) to 2.4 min (5×5×5 k-mesh, spin-polarised, 9 steps) on 16 vCPUs (Intel Xeon), summing to 5.2 min.", "r²SCAN single point with band energies, 2 runs (18 atoms, 7×7×7 k-mesh, spin-polarised): 68 s (bands at 101 k-points) and 2.4 min (bands at 3 k-points) on 16 vCPUs (Intel Xeon).", "r²SCAN single point with density of states (18 atoms, 4×4×4 k-mesh, 8×8×8 k-mesh for the density of states, spin-polarised): 41 s on 16 vCPUs (Intel Xeon).", "r²SCAN+SOC single point with density of states (18 atoms, 4×4×4 k-mesh, 8×8×8 k-mesh for the density of states): 3.0 min on 16 vCPUs (Intel Xeon).", "Together these used 5.5 vCPU-hours."]}}